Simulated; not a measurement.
{"formula": "Y5Cu2Sb", "space_group": "I4/mcm", "property": "plasma frequency and Fermi velocity", "method": {"name": "r²SCAN", "program": "The DFT code and BoltzTraP2 26.3.1", "known_error": "In our tests on 28 metals, its plasma frequencies missed the measured ones by 13% in the median and were mostly too high, most of all in the magnets Fe and FeSn, at 1.7 and 2.6 times the measured."}, "notes": ["BoltzTraP2 interpolated the bands from 851 irreducible k-points. The sums over the Fermi surface are at 300 K, without spin–orbit coupling. The plasma frequency is Drude's, unscreened. All electrons are taken to have one mean free path λ, which isn't calculated. Correlations that make electrons heavier are left out."], "structure": {"cell": {"a": 7.904, "c": 12.945}, "sites": [["Y", "4c", 0, 0, 0], ["Y", "16l", 0.1555, 0.6555, 0.1409], ["Cu", "8h", 0.3701, 0.8701, 0], ["Sb", "4a", 0, 0, 0.25]], "relaxed_in": "r²SCAN", "starting_structure": "a calculated one, made by putting other elements into a structure from the Materials Project or the Crystallography Open Database and relaxing it with the learned potential PET-OMat"}, "values": {"plasma_frequency_eV": 2.15, "rms_fermi_velocity_1e5_m_per_s": 2.21, "resistivity_times_mean_free_path_1e-16_ohm_m2": 25.4, "lowest_plasma_frequency_eV": 2.01, "highest_plasma_frequency_eV": 2.4, "resistivity_times_mean_free_path_along_best_axis_1e-16_ohm_m2": 21.6, "resistivity_times_mean_free_path_along_worst_axis_1e-16_ohm_m2": 27.9}, "ground_state": {"method": "r²SCAN", "program": "dft", "energy_above_hull_meV_per_atom": 1, "magnetic_order": "none"}, "notes_on_the_results": {"notes": ["The plasma frequency is 2.01 eV in the ab plane and 2.40 along c, with a root mean square of 2.15. On their own k-mesh, these sums have 0.91 states per eV and atom at the Fermi level.", "The resistivity times λ is 27.9 × 10⁻¹⁶ Ω m² in the ab plane and 21.6 along c, with a harmonic mean of 25.4."]}, "run_times": {"this_property": ["r²SCAN single point with band energies, 9 runs (16 atoms, 5×5×5 k-mesh): from 11 s (bands at 27 k-points) to 68 s (bands at 851 k-points) on 16 vCPUs (AMD EPYC), summing to 5.1 min.", "BoltzTraP2, band interpolation and Boltzmann transport, 5 runs (16 atoms, 14 bands): from 4 s (148 irreducible k-points) to 16 s (851 irreducible k-points) on 4 vCPUs (AMD EPYC), summing to 37 s.", "Together these used 84 vCPU-minutes."]}}